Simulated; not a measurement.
{"formula": "Cm(CO3)2", "space_group": "Cc", "property": "magnetic ground state among collinear orders", "method": {"name": "r²SCAN", "program": "dft", "known_error": "On compounds of Ce, Yb and the actinides in our tests, it told rightly whether a magnet has a net moment or is an antiferromagnet in 29 of 41, and gave moments to 30 of 43 that have no magnetic order."}, "notes": ["The moments are spins alone, and a site's is that within a sphere whose radius is about 0.4 of its atom's shortest bond.", "A label such as O1 counts that element's sites, in the structure's order.", "The values with spin–orbit coupling rest on a further run, with no atom moved and the spins started along c. All the others leave it out.", "Nearly all the compounds of Cm from which the hull is built are copies of like elements' compounds, so a missing competing phase is likelier than usual.", "A partly filled 5f shell has several states in r²SCAN, and a calculation can end in one that is up to 0.1 eV per atom above the lowest, with another gap and another ranking of the magnetic orders. An order of the 5f electrons can distort a crystal far more here than it really does: in our tests it strained a cubic one by 3.5%.", "The moments on curium are the spins alone, without the orbital moment, which opposes the spin and is usually as large or larger. The real moments on curium, and their order, may be quite different, or they may vanish.", "The fillings of the 5f orbitals in these states weren't compared, so some of the difference between them may not be a coupling of the spins.", "r²SCAN puts the filled 5f levels of curium too high and the empty ones too low, so the real gap may be much wider than r²SCAN's, as it was by 1.5 to 2 eV in our tests of three dioxides."], "caution": "Some of these results are doubtful; see the notes after them.", "structure": {"cell": {"a": 6.679, "b": 11.489, "c": 6.284, "beta": 118.8}, "sites": [["Cm", "4a", 0, 0.1396, 0], ["C", "4a", 0.0851, 0.4238, 0.9101], ["C", "4a", 0.1301, 0.1485, 0.5253], ["O", "4a", 0.0317, 0.0588, 0.3886], ["O", "4a", 0.1602, 0.1586, 0.7364], ["O", "4a", 0.1676, 0.4745, 0.4397], ["O", "4a", 0.1844, 0.3428, 0.0629], ["O", "4a", 0.1925, 0.2275, 0.4232], ["O", "4a", 0.3965, 0.0944, 0.2202]], "relaxed_in": "r²SCAN", "starting_structure": "a guess, made by putting other elements into another crystal's structure, with its cell estimated from like compounds, by learned potentials and a fit to DFT's volumes"}, "values": {"magnetic_order": "ferromagnetic", "kind_of_order_is_decided_in_this_method": true, "net_moment_μB_per_formula_unit": 6.0, "magnetisation_T": 0.66, "site_moments_μB": {"Cm": 6.37, "O1": -0.04, "O4": -0.08, "O6": -0.17, "O5": -0.04, "O2": -0.04, "O3": -0.2}, "with_spin_orbit": {"sizes_of_spin_moments_μB": {"Cm": 6.14, "O": {"from": 0.03, "to": 0.19}}, "net_spin_moment_μB_per_formula_unit": 5.83}, "without_it_on_the_same_k_points": {"sizes_of_spin_moments_μB": {"Cm": 6.37, "O": {"from": 0.04, "to": 0.2}}, "net_spin_moment_μB_per_formula_unit": 6.0}, "list_of_orders_from_another_structure_or_filling": [{"order": "parallel spins", "energy_meV_per_magnetic_atom": 0}, {"order": "spins opposed in half of the Cm–Cm pairs at 4.34 Å, half at 6.46 Å and half at 6.59 Å", "energy_meV_per_magnetic_atom": 62}, {"order": "spins opposed in 1/4 of the Cm–Cm pairs at 4.34 Å, 1/4 at 6.46 Å and half at 6.59 Å", "energy_meV_per_magnetic_atom": 64}, {"order": "spins opposed in 1/4 of the Cm–Cm pairs at 4.34 Å, 3/4 at 6.46 Å and half at 6.59 Å", "energy_meV_per_magnetic_atom": 69}, {"order": "spins opposed in all of the Cm–Cm pairs at 4.34 Å, all at 6.46 Å and none at 6.59 Å", "energy_meV_per_magnetic_atom": 119}]}, "ground_state": {"method": "r²SCAN", "program": "dft", "energy_above_hull_meV_per_atom": 2}, "notes_on_the_results": {"notes": ["By their coarse meshes of k-points, the list's energies can be several meV off.", "The runs in the list of orders had another structure, spin state or filling of the orbitals than the ground state, so their energies don't measure the coupling of its spins.", "The crystal's relaxation began in space group I-42d with 18 atoms in the primitive cell, and didn't keep that symmetry.", "This is the lowest state found from 11 collinear starts. The list's distances and energies, per Cm, are from rougher runs with fewer k-points, on the structure to which parallel spins first relaxed. With the two compared states relaxed and with the full k-points, the best other state lies 23 meV per Cm higher. The list leaves out further states, from +76 up.", "Parallel spins gain 119 meV per Cm on leaving the crystal's symmetry, under which the electrons share a degenerate level's orbitals equally. That comes from filling some of those orbitals rather than others, together with the distortion, and mostly from the filling if the atoms hardly move."]}}